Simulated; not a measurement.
{"formula": "CsUPuO6", "space_group": "Imma", "property": "Bader charges", "method": {"name": "r²SCAN+U (U = 1 eV on uranium and 1 eV on Pu), with Bader's analysis of the density", "program": "our DFT code", "known_error": "In our tests on over 100 crystals, our DFT code's and VASP's mean charges of an element differed by 0.01 e in the median, and by about 0.3 e at most, in perchlorates, where our DFT code's match a calculation with all the electrons."}, "notes": ["A Bader charge is not an oxidation state: in a salt it's usually smaller, and in an alloy it also counts how the atoms share the space.", "Our own script averages the atoms' charges, and gives any maximum of the density on a bond between two like atoms of a non-metal or metalloid to those atoms.", "The values leave out spin–orbit coupling.", "The remaining notes are on the crystal's structure and ground state.", "In our tests on UO₂, CeO₂ and CeF₃, the gap in r²SCAN+U was about 1 to 3 eV too narrow (against the measured gaps in Chen and Kaltsoyannis, J. Phys. Chem. C 126, 11426, 2022; Lukens et al., Chemical Science, 2023; and Itoh et al., Journal of Luminescence, 2009).", "With spin–orbit coupling a gap in r²SCAN+U is usually too narrow, so it needn't be nearer the real one than the gap without.", "r²SCAN+U can choose the wrong magnetic order, or give one to a crystal that really has none."], "caution": "The crystal's structure or ground state is in some doubt; see the notes after the results.", "values": {"mean_charges_e": {"Cs": 0.93, "U": 3.05, "Pu": 2.67, "O": -1.11}, "mean_basin_volumes_Å3": {"Cs": 41.6, "U": 14.3, "Pu": 14.8, "O": 17.0}}, "structure": {"cell": {"a": 7.8, "b": 7.983, "c": 11.167}, "sites": [["Cs", "4e", 0, 0.25, 0.6206], ["U", "4a", 0, 0, 0], ["Pu", "4c", 0.25, 0.25, 0.25], ["O", "4e", 0, 0.25, 0.3182], ["O", "4e", 0, 0.25, 0.9368], ["O", "16j", 0.1879, 0.0572, 0.1227]], "relaxed_in": "r²SCAN+U (U = 1 eV on uranium and 1 eV on Pu)", "starting_structure": "a calculated one from the Alexandria database"}, "ground_state": {"method": "r²SCAN+U", "program": "our DFT code", "energy_above_hull_meV_per_atom": 52, "magnetic_order": "ferromagnetic", "kind_of_order_is_decided_in_this_method": false}, "notes_on_the_results": {"notes": ["The remaining notes are on the crystal's structure and ground state.", "The ground state's moments on plutonium are the spins alone, without the orbital moments that spin–orbit coupling brings. The real moments on plutonium, and their order, may be quite different, or they may vanish.", "The magnetic order is undecided, since the lowest states are too close to rank with confidence.", "The gap depends on the order: in r²SCAN+U and on the same k-points, another state, with opposed spins and no net moment, has a gap that is 0.07 eV wider.", "An order of the f orbitals shifts atoms by up to 0.08 Å, which is averaged out in the structure that is given."]}, "run_times": {"this_property": ["Our DFT code, r²SCAN+U single point with Bader charges (18 atoms, 120 k-points, spin-polarised): 52 s on 16 vCPUs (AMD EPYC)."]}}